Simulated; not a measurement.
{"formula": "Mg2RhSi2", "space_group": "C2/m", "property": "optical response and colour of a metal", "method": {"name": "r²SCAN", "program": "dft", "known_error": "In our tests on 21 metals, its reflectance near 633 nm missed the measured one by 4 percentage points in the median, but by 19 to 28 in copper, TiN and AuAl₂, and in an earlier test by 38 in VN."}, "notes": ["The spectrum is that of independent particles, without local fields or spin–orbit coupling. The free electrons' damping isn't calculated, but taken as 0.1 eV. The transitions between bands are smeared by 0.1 eV, and their lifetimes, which would smooth peaks and dips, are left out.", "A reflectance is a flat surface's at normal incidence, and the colour is that of its mirror reflection in daylight. They and ε are means over polarisations. The film is free-standing and has that mean ε, and the sunlight is AM1.5G. The sphere is far smaller than the wavelength, and a value for a range is a mean over photon energy. The dip is the lowest clear local minimum from 390 to 750 nm, and its place is only rough.", "The lowest plasmon is taken as the first energy at which ε₁ rises through zero with an ε₂ under 2, or under 5 if that zero is sharp. The strongest peak of energy loss can lie far higher. Over 8 eV ε₁ often grazes zero, so the plasmon can be many eV wide, and another zero could have counted. Its energy hasn't been tested against measurement."], "structure": {"cell": {"a": 9.809, "b": 4.048, "c": 9.502, "beta": 117.89}, "sites": [["Mg", "4i", 0.0045, 0, 0.18], ["Mg", "4i", 0.1927, 0, 0.6072], ["Rh", "4i", 0.2734, 0, 0.1344], ["Si", "4i", 0.3632, 0, 0.9411], ["Si", "4i", 0.4882, 0, 0.6177]], "relaxed_in": "r²SCAN", "starting_structure": "a calculated one from the Open Quantum Materials Database"}, "values": {"unscreened_plasma_energy_of_free_electrons_eV": 4.12, "least_unscreened_plasma_energy_over_polarisations_eV": 3.21, "polarisation_of_plasmon_and_onset": "in the direction in which the crystal conducts best", "lowest_plasmon_eV": 17.01, "interband_onset_eV": null, "reflectance_percent": {"450 nm": 47, "550 nm": 44, "633 nm": 50, "650 nm": 51}, "permittivity_at_633_nm": {"ε1": 0.2, "ε2": 16}, "dip_in_reflectance": {"wavelength_nm": 550, "reflectance_percent": 44}, "interband_ε2": {"0.5 eV": 46, "0.75 eV": 37, "1 eV": 36, "1.25 eV": 24, "1.5 eV": 17, "2 eV": 15, "3 eV": 17, "5 eV": 7.2}, "colour_CIELAB": {"L*": 74, "a*": 4, "b*": -1, "C*": 4}, "sunlight_absorbed_by_an_opaque_piece_percent": 45, "daylight_through_a_10_nm_film_percent": 32, "width_of_hyperbolic_range_eV": 0.0, "absorption_of_a_small_sphere_in_water_um2_per_um3": {"400 to 700 nm": 15, "700 to 1350 nm": 6.3}, "mean_interband_ε2_from_800_to_2500_nm": 32}, "ground_state": {"method": "r²SCAN", "program": "dft", "energy_above_hull_meV_per_atom": 11, "magnetic_order": "none"}, "notes_on_the_results": {"notes": ["The free electrons' plasma energy is 4.12 eV (5.3 along b, 3.6 nearly perpendicular to the bc plane and 3.2 at 4° from c). The plasmon is given for light polarised in the direction in which the crystal conducts best. That polarisation's ε₁ first rises through zero at 2.59 eV, but with an ε₂ of 12 that is too damped to count as a plasmon. The lowest zero that is sharp, or has little loss, is the plasmon at 17.01 eV.", "Up to 8 eV, the mean ε₂ of the transitions between bands has a local peak of 17 at 3.0 eV. For light polarised in the direction in which the crystal conducts best, the ε₂ of the transitions between bands is already over 1 at 0.3 eV, the lowest energy that is looked at, so no onset is given. A clear window, in which it stays under 1 just above the plasmon, is looked for only where the plasmon lies under 5 eV.", "At 633 nm, by axis, ε is −5.8 + 17i along b, −0.03 + 13i at 52° from a and 6.4 + 17i at 24° from c. Depending on the polarisation, the reflectance runs from 45 to 59%, a contrast of 13 points by the unrounded values.", "The absorption of a small sphere of it in water has no strong, clear peak between 0.5 and 5 eV, but rises to 74 μm² per μm³ by 5 eV. The sphere's plasmon needs ε₁ near −3.5 and a small ε₂.", "From 1.33 eV to 2.59 eV, ε₁ is negative for one polarisation and positive for another, and that is the widest of several such stretches. But to count as hyperbolic it has to be larger in size than ε₂ in both, and no such range is 0.05 eV wide. Within that stretch it comes nearest at 1.58 eV, where ε is −7.2 + 19i along b and 6.1 + 16i at 7° from c."]}, "run_times": {"this_property": ["r²SCAN single point with independent-particle optics (10 atoms, 450 k-points, 106 bands, k·p interpolation between the k-points): 33 s on 16 vCPUs (AMD EPYC)."]}}